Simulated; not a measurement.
{"formula": "La2Ni3Rh", "space_group": "R-3m", "property": "plasma frequency and Fermi velocity", "method": {"name": "r²SCAN", "program": "The DFT code and BoltzTraP2 26.3.1", "known_error": "In our tests on 28 metals, its plasma frequencies missed the measured ones by 13% in the median and were mostly too high, most of all in the magnets Fe and FeSn, at 1.7 and 2.6 times the measured."}, "notes": ["BoltzTraP2 interpolated the bands from 231 irreducible k-points. The sums over the Fermi surface are at 300 K, without spin–orbit coupling. The plasma frequency is Drude's, unscreened. All electrons are taken to have one mean free path λ, which isn't calculated. Correlations that make electrons heavier are left out."], "structure": {"cell": {"a": 5.138, "c": 13.242}, "sites": [["La", "6c", 0, 0, 0.3774], ["Ni", "9d", 0.5, 0, 0.5], ["Rh", "3a", 0, 0, 0]], "relaxed_in": "r²SCAN", "starting_structure": "a calculated one from the Alexandria database"}, "values": {"plasma_frequency_eV": 3.34, "rms_fermi_velocity_1e5_m_per_s": 3.26, "resistivity_times_mean_free_path_1e-16_ohm_m2": 15.1, "lowest_plasma_frequency_eV": 3.16, "highest_plasma_frequency_eV": 3.43, "resistivity_times_mean_free_path_along_best_axis_1e-16_ohm_m2": 14.3, "resistivity_times_mean_free_path_along_worst_axis_1e-16_ohm_m2": 16.9}, "ground_state": {"method": "r²SCAN", "program": "dft", "energy_above_hull_meV_per_atom": 42, "magnetic_order": "none"}, "notes_on_the_results": {"notes": ["The plasma frequency is 3.43 eV in the ab plane and 3.16 along c, with a root mean square of 3.34. On their own k-mesh, these sums have 0.68 states per eV and atom at the Fermi level.", "The resistivity times λ is 14.3 × 10⁻¹⁶ Ω m² in the ab plane and 16.9 along c, with a harmonic mean of 15.1."]}, "run_times": {"this_property": ["r²SCAN single point with band energies, 3 runs (6 atoms, 448 k-points): from 15 s (bands at 85 k-points) to 22 s (bands at 320 k-points) on 4 vCPUs (AMD EPYC), summing to 59 s.", "BoltzTraP2, band interpolation and Boltzmann transport, 2 runs (6 atoms, 5 bands): 4 s (85 irreducible k-points) and 4 s (231 irreducible k-points) on 4 vCPUs (AMD EPYC).", "Together these used 4.5 vCPU-minutes."]}}